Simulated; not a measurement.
{"formula": "Sc2NiAu", "space_group": "P4/mmm", "property": "relaxed structure and formation energy", "method": {"name": "r²SCAN", "program": "our DFT code", "known_error": "On alloys and other crystals with few anions or none in our tests, it missed measured formation enthalpies by 0.05 eV per atom and volumes by 1.5% on average. Its competing phases and elements may have used any of our builds. Put on one zero, their energies agreed within 0.13 meV per atom in nine of ten, but about one magnetic run in fifty ended in another state."}, "notes": ["A learned potential took the relaxation's first steps, and DFT finished it. No distortion of lower symmetry was looked for, except any that an order of spins or orbitals brings, so the crystal may be unstable against one.", "The values with spin–orbit coupling rest on a further run, with no atom moved. All the others leave it out. In our tests on six compounds, our DFT code and VASP differed by 0.01 eV per atom on average in the coupling's effect on the formation energy.", "The hull is built from a list of measured and predicted phases of these elements, in the same method. Most of those were relaxed by a learned potential and then loosely by DFT, which in a few left the potential's cell as it was.", "In our tests the cohesive energies of 22 transition metals missed by 0.4 eV per atom on average, and a compound carries its elements' errors in proportion.", "The states at the Fermi level are averaged over about 0.1 eV.", "The formation energy is relative to hcp Sc (ferromagnetic in r²SCAN, unlike the real metal; the moments lower that metal by about 40 meV per Sc atom), ferromagnetic fcc Ni and fcc Au."], "values": {"formation_energy_eV_per_atom": -0.65, "energy_above_hull_meV_per_atom": 16, "cohesive_energy_eV_per_atom": 4.68, "band_gap_eV": 0.0, "states_at_fermi_level_per_eV_per_atom": 0.68, "unenhanced_sommerfeld_coefficient_mJ_per_K2_per_mol_of_atoms": 1.6, "density_g_per_cm3": 8.2, "volume_Å3_per_atom": 17.49, "magnetic_order": "none", "formation_energy_with_spin_orbit_eV_per_atom": -0.668, "band_gap_with_spin_orbit_eV": 0.0, "states_at_fermi_level_with_spin_orbit_per_eV_per_atom": 0.65, "dimensions_of_bonding": 3, "is_polar": false, "nearest_neighbours_Å": {"Sc–Ni": 2.76, "Sc–Au": 2.91}, "neighbours": {"Sc": "4 Ni at 2.76 Å, 4 Au at 2.91 Å and 6 Sc (1 at 3.06, 4 at 3.25 and 1 at 3.58 Å)", "Ni": "8 Sc at 2.76 Å, 4 Ni at 3.25 Å and 2 Au at 3.32 Å", "Au": "8 Sc at 2.91 Å, 4 Au at 3.25 Å and 2 Ni at 3.32 Å"}, "lowest_mixture_of_other_formulas": [{"formula": "Sc2Au", "space_group": "Pnma", "share_of_atoms": 0.375, "formation_energy_eV_per_atom": -0.715, "structure_is_from": "the Materials Project"}, {"formula": "ScNi2", "space_group": "Fd-3m", "share_of_atoms": 0.375, "formation_energy_eV_per_atom": -0.488, "structure_is_from": "the Materials Project"}, {"formula": "ScAu", "space_group": "Cmcm", "share_of_atoms": 0.25, "formation_energy_eV_per_atom": -0.86, "structure_is_by_analogy": true}], "energy_above_that_mixture_meV_per_atom": 16}, "structure": {"cell": {"a": 3.246, "c": 6.637}, "sites": [["Sc", "2g", 0, 0, 0.2302], ["Ni", "1c", 0.5, 0.5, 0], ["Au", "1d", 0.5, 0.5, 0.5]], "relaxed_in": "r²SCAN", "before_relaxation": {"source": "a calculated one from the Alexandria database", "space_group": "P4/mmm", "cell": {"a": 3.262, "c": 6.738}, "sites": [["Sc", "2g", 0, 0, 0.2291], ["Ni", "1c", 0.5, 0.5, 0], ["Au", "1d", 0.5, 0.5, 0.5]]}}, "notes_on_the_results": {"notes": ["The ScAu in the mixture lies 5 meV per atom below a measured form, which is in space group Pm-3m (COD 1510291).", "Another structure of this formula, one built by analogy in space group Fm-3m, lies 29 meV per atom above the crystal.", "No lower state came from starting with parallel or opposed spins. The first, coarse run had moments, which died in the relaxation."]}, "run_times": {"relaxation_and_ground_state": ["The learned potential PET-OMat, first guess at the structure, which DFT may not use (4 atoms): 10 s on 4 vCPUs (AMD EPYC).", "Our DFT code, r²SCAN single point, 16 runs: from 5 s (4 atoms, 486 k-points, light settings) to 20 s (8 atoms, 256 k-points, spin-polarised, light settings) on 4 vCPUs (AMD EPYC), summing to 3.2 min.", "Our DFT code, r²SCAN relaxation, 2 runs (4 atoms, 512 k-points, spin-polarised, 6 steps): 17 to 19 s each on 4 vCPUs (AMD EPYC).", "Our DFT code, r²SCAN relaxation (4 atoms, 2,800 k-points, 5 steps): 12 s on 16 vCPUs (AMD EPYC).", "Our DFT code, r²SCAN single point with band energies (4 atoms, 576 k-points, bands at 269 k-points): 11 s on 4 vCPUs (AMD EPYC).", "Our DFT code, r²SCAN single point with density of states (4 atoms, 2,000 k-points): 12 s on 4 vCPUs (AMD EPYC).", "Our DFT code, r²SCAN+SOC single point with density of states (4 atoms, 2,000 k-points): 15 s on 16 vCPUs (AMD EPYC).", "Together these used 25 vCPU-minutes."]}}